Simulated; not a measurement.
{"formula": "LaMgZn2Si2", "space_group": "P-3m1", "property": "Bader charges", "method": {"name": "r²SCAN, with Bader's analysis of the density", "program": "our DFT code", "known_error": "In our tests on over 100 crystals, our DFT code's and VASP's mean charges of an element differed by 0.01 e in the median, and by about 0.3 e at most, in perchlorates, where our DFT code's match a calculation with all the electrons."}, "notes": ["A Bader charge is not an oxidation state: in a salt it's usually smaller, and in an alloy it also counts how the atoms share the space.", "Our own script averages the atoms' charges, and gives any maximum of the density on a bond between two like atoms of a non-metal or metalloid to those atoms.", "Electrons between the atoms, as in an electride, count as an atom's unless the density has a maximum there."], "values": {"mean_charges_e": {"La": 1.43, "Mg": 1.59, "Zn": -0.26, "Si": -1.25}, "mean_basin_volumes_Å3": {"La": 23.0, "Mg": 6.0, "Zn": 17.5, "Si": 25.3}}, "structure": {"cell": {"a": 4.306, "c": 7.138}, "sites": [["La", "1a", 0, 0, 0], ["Mg", "1b", 0, 0, 0.5], ["Zn", "2d", "1/3", "2/3", 0.316], ["Si", "2d", "1/3", "2/3", 0.7212]], "relaxed_in": "r²SCAN", "starting_structure": "a calculated one from the Alexandria database"}, "ground_state": {"method": "r²SCAN", "program": "our DFT code", "energy_above_hull_meV_per_atom": 67, "magnetic_order": "none"}, "run_times": {"this_property": ["Our DFT code, r²SCAN single point with Bader charges (6 atoms, 972 k-points): 18 s on 4 vCPUs (AMD EPYC)."]}}